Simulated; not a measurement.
{"formula": "WOCl4", "space_group": "I4", "property": "lattice thermal conductivity", "of": {"temperature_K": 600}, "method": {"name": "the phonons' Boltzmann equation with three-phonon, four-phonon and isotope scattering, and wave-like tunnelling between branches, on forces from r²SCAN+rVV10", "program": "The DFT code, phono3py 4.13 and FourPhonon 1.3, with our own scripts for the force constants", "known_error": "In our tests near 300 K, some in PBEsol, crystals that were too anharmonic for this method or had imaginary modes came out at 0.3 to 4 times the measured value."}, "notes": ["Wavevectors q are in the reciprocal axes of the conventional cell.", "The values leave out spin–orbit coupling.", "The remaining notes are on the crystal's structure and ground state.", "The gap of a halide in r²SCAN+rVV10 is typically 25 to 35% too narrow, by our tests."], "caution": "Some of these results are doubtful; see the notes after them.", "structure": {"cell": {"a": 8.429, "c": 3.901}, "sites": [["W", "2a", 0, 0, 0], ["O", "2a", 0, 0, 0.4438], ["Cl", "8c", 0.0705, 0.7396, 0.9256]], "relaxed_in": "r²SCAN+rVV10", "starting_structure": "a measured one from the Crystallography Open Database"}, "values": {"conductivity_W_per_m_K": null}, "ground_state": {"method": "r²SCAN+rVV10", "program": "dft", "energy_above_hull_meV_per_atom": 0, "magnetic_order": "none"}, "notes_on_the_results": {"notes": ["The conductivity isn't settled, since at 600 K the calculated widths of its phonons are on average 8.7% of their frequencies, and we trust this perturbation theory only up to 8%. Without four-phonon scattering, whose calculated rates are unsure once they are so high, the mean width would be 5.3%. The fitted force constants give no imaginary phonon.", "The solution itself came to 1.01 W/(m K), as a mean over directions. That and the figures below may be far off, and count as no values. In our tests, crystals that were too anharmonic mostly came out at 0.4 to 0.9 times their measured conductivities, but CuI at 4 times. The force constants were fitted to the forces in 244 randomly displaced supercells, with Born charges found by perturbation theory with r²SCAN.", "By direction, the solution came to 0.46 W/(m K) in the plane of a and b, and 2.10 along c. The lowest isn't settled, since much of it is tunnelling between modes, which this method overestimates across weakly bound layers or chains.", "The heat capacity is 1.72 MJ/(m³ K). In displacements as large as classical thermal motion's, the cubic forces are 21% of the harmonic ones. The strongest bonds set that figure, which says little of a loosely held atom. Over all the modes, most of which carry little heat, the phonons' widths are on average 8.7% of their frequencies, and would be 5.3% without four-phonon scattering. Four-phonon collisions make 39% of the scattering of those that carry the heat.", "Half of the heat is carried by phonons below 54 cm⁻¹, and nine tenths below 888, in a spectrum that reaches 1001 and whose widest gap runs from 399 to 822. Half is carried by free paths of over 2.9 nm, in modes that hold 3.5% of the heat capacity. Half is carried by phonons that are faster than 2.3 km/s, and half by those that live longer than 1.3 ps. These medians follow whichever modes still carry the heat, so more scattering can raise them.", "By frequency, in steps of 100 cm⁻¹ from zero, the shares of the heat are 69, 11, 1, 4, 0, 0, 0, 0, 7 and 8%. By branch, counted from the lowest at each wavevector, the first 6 carry 13, 15, 31, 9, 3 and 2%, and the other 12 together 27%.", "These are the 8 modes with the largest shares of the heat on this mesh of 1,666 wavevectors, each with its number of equivalent wavevectors, its frequency, speed and lifetime, and their joint share: branch 3 at q = (0, 0, 1/17), ×2, 28 cm⁻¹, 5.4 km/s, 15 ps, 3.3%; branch 3 at q = (1/7, 0, 1/17), ×8, 26 cm⁻¹, 4.8 km/s, 4.8 ps, 3.1%; branch 3 at q = (1/7, 0, 2/17), ×8, 52 cm⁻¹, 5.1 km/s, 4.0 ps, 2.3%; branch 2 at q = (1/7, 0, 0), ×4, 10 cm⁻¹, 2.3 km/s, 22 ps, 2.0%; branch 3 at q = (1/7, 1/7, 2/17), ×8, 51 cm⁻¹, 5.0 km/s, 3.2 ps, 1.7%; branch 3 at q = (1/7, 1/7, 1/17), ×8, 28 cm⁻¹, 3.8 km/s, 4.3 ps, 1.6%; branch 3 at q = (2/7, 0, 2/17), ×8, 52 cm⁻¹, 4.7 km/s, 2.5 ps, 1.1%; branch 3 at q = (2/7, 0, 1/17), ×8, 31 cm⁻¹, 3.5 km/s, 4.1 ps, 1.1%. The modes nearest Γ also stand for the longer waves that the mesh misses, so their shares, and those of the lowest frequencies, depend on the mesh. The four-phonon rates are sampled at random, so the lifetime and share of a mode that is scattered mostly that way can be far off.", "It would be 81% higher without four-phonon scattering, 1% higher with one isotope of each element, and 3% lower by relaxation times, which treat every collision as resisting the flow. The rise without four-phonon scattering is more than those collisions' share suggests, partly since it rests on modes with little other scattering, which are sampled coarsely. Tunnelling between modes gives 17% of it, or 0.17 W/(m K), which is left out of the shares of the heat above. Our own correction for the longest sound waves, which phono3py's mesh samples poorly, gives 5% of the conductivity. In grains of 100 nm, whose walls scatter every phonon, it is 0.94 W/(m K), or 93% as much. That includes 0.17 W/(m K) of tunnelling, which was calculated again with the walls' scattering added to the modes' widths. Of the heat in those grains, tunnelling aside, half is carried below 58 cm⁻¹ and nine tenths below 893, and the lowest three branches carry 55%. Tunnelling isn't calculated again for the mean values without four-phonon scattering and with one isotope of each element, but is held at 0.17 W/(m K).", "By the fitted force constants, the lowest optical mode at Γ is 87 cm⁻¹, moving the atoms mostly perpendicular to c, with 100% of its kinetic energy on Cl; and the lowest mode of the waves that double the cell, at q = (1/2, 1/2, 0), is 25 cm⁻¹, moving the atoms mostly perpendicular to c, with 58% of its kinetic energy on W and 37% on Cl. Under 40 cm⁻¹ the fit can be off by tens of cm⁻¹, and can hide a weak instability. A mode can be low because its atoms are heavy, so these shares needn't show which atom is held most loosely.", "At 600 K its phonons are strongly damped. Heat then also shifts their frequencies, which is left out, and can change the value by a third or more.", "A separate calculation of its harmonic spectrum, by frozen waves, found no imaginary mode at its own wavevectors.", "The remaining notes are on the crystal's structure and ground state.", "Learned potentials relaxed some other structures of this formula and put them higher, and DFT didn't calculate them, so one may still be lower."]}, "run_times": {"this_property": ["Drawing of randomly displaced supercells: 2 s on 4 vCPUs (AMD EPYC).", "r²SCAN+rVV10 single point, 246 runs: from 7 s (18 atoms, 8 k-points) to 20 s (30 atoms, 2×2×2 k-mesh) on 4 vCPUs (AMD EPYC), summing to 47 min.", "r²SCAN+rVV10 single point, 2 runs (30 atoms, 9 k-points): 6 to 8 s each on 16 vCPUs (AMD EPYC).", "r²SCAN DFPT permittivity and Born charges with their ground state (6 atoms, 160 k-points, further k-points of its own for the field's response): 6 s on 16 vCPUs (AMD EPYC).", "phono3py and FourPhonon, phonon Boltzmann transport with three-phonon scattering and randomly sampled four-phonon processes, after a fit of force constants to given forces (6 atoms, 1,666 three-phonon q-points): 3.0 min on 16 vCPUs (AMD EPYC).", "Together these used 4.0 vCPU-hours."]}}